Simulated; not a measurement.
{"material": "amorphous Ta₄₃Ti₃₃Si₂₄ oxide", "family": "amorphous high-κ oxides", "design": {"base": "Ta", "second": "Ti", "second_percent": 33, "third": "Si", "third_percent": 24, "fourth": null, "fourth_percent": 0, "nitrogen": 0}, "nominal_atomic_percent": {"O": 68.9, "Si": 7.47, "Ta": 13.37, "Ti": 10.26}, "method": "One cell of this glass, which learned potentials quenched from the melt and DFT then relaxed. One cell's values scatter about the glass's. Springs kept the hot anions from pairing. So fast a quench leaves more disorder than a real glass has, and the composition may really crystallise or unmix. VASP then calculated the cells in r²SCAN+rVV10 at one k-point, without spin. A cell counts as relaxed if no force is over 0.15 eV/Å. A learned potential proposes how the ions follow a strain or a field, and directions in which it slides are pinned. That can leave one cell's modulus a fifth too high. The moduli are Voigt's averages, an upper bound. Neighbours are counted within 1.32 times the cation's usual distance to its three nearest anions, and their means are over the cations. The mean bond length averages each kind of bond's median. The formation energy is from the elements' crystals and molecules, whose runs had their own cutoff and k-meshes, with no correction. The electrons' responses are plain r²SCAN's. The spectrum is of independent electrons on a finer mesh, with the empty bands raised by HSE06's shift. Tauc's line is fitted where α is 30,000 to 200,000 per cm, and no gap is given where it ends well below the cells' lowest transitions. The index is at 633 nm, from ε∞ in a finite field, with that spectrum's dispersion.", "check_against_measurements": {"summary": "Against measurements on dense films and bulk glasses of oxides and oxynitrides, this method's mean error, and its root-mean-square error in a change, were: density 1% low and 5% (45 cases); Young's modulus 18% low and 21% (29 cases); index 1% high and 3% (34 cases); dielectric constant κ 3% low and 37% (76 cases); Tauc gap 13% low and 23% (31 cases, and 1 with no value). Over amorphous materials of all sorts, they were 1% high and 2% for 50 bond lengths, and 1% high and 13% for 53 coordination numbers. No formation energy or thermal conductivity was compared.", "properties": {"density": {"bar": "met", "least_change_taken_as_resolved": "12%"}, "Young's modulus": {"bar": "missed, with an error in a change of 21% (23% among films), against a bar of 11% and 64% for predicting no change", "least_change_taken_as_resolved": "26%"}, "refractive index": {"bar": "missed, with an error in a change of 4.1% among films, against a bar of 3.5% and 19% for predicting no change", "least_change_taken_as_resolved": "7%"}, "dielectric constant κ": {"bar": "missed, with an error in a change of 37% (45% among films), against a bar of 15% and 90% for predicting no change", "least_change_taken_as_resolved": "57%"}, "Tauc gap": {"bar": "missed, with an error in a change of 23%, against a bar of 9% and 39% for predicting no change", "least_change_taken_as_resolved": "26%"}, "mean bond length": {"bar": "missed, with an error in a change of 2.7% among films, against a bar of 2% and 22% for predicting no change", "least_change_taken_as_resolved": "4%"}, "mean coordination number": {"bar": "missed, with an error in a change of 13% (15% among films), against a bar of 10% and 69% for predicting no change", "least_change_taken_as_resolved": "17%"}}}, "atoms_in_the_cell": {"O": 69, "Si": 7, "Ta": 14, "Ti": 10}, "density_g_per_cm3": 5.318, "youngs_modulus_gpa": 93.267, "mean_coordination": 5.097, "mean_bond_length_angstrom": 1.871, "formation_energy_ev_per_atom": -3.074, "static_dielectric_constant": 15.611, "refractive_index": 2.027, "tauc_gap_ev": 4.54, "bulk_modulus_gpa": 73.45, "shear_modulus_gpa": 36.196, "electronic_dielectric_constant": 3.938, "hse06_gap_between_levels_at_gamma_ev": 4.306, "failures": [], "structure_from_the_learned_potential": {"cubic_cell_side_angstrom": 11.129, "positions_angstrom": {"O": [[4.375, 2.019, 0.645], [6.49, 4.546, 3.566], [4.571, 5.063, 10.383], [1.179, 6.522, 4.364], [5.466, 8.774, 9.955], [10.445, 5.189, 6.555], [3.346, 9.499, 5.83], [6.732, 0.246, 10.429], [0.53, 6.279, 1.785], [6.743, 2.997, 10.903], [1.958, 4.385, 3.076], [5.484, 7.589, 1.612], [8.166, 6.954, 7.734], [4.19, 4.427, 7.684], [7.056, 6.68, 10.068], [7.975, 11.049, 3.983], [7.381, 8.959, 0.859], [1.051, 9.517, 4.29], [8.966, 9.118, 5.839], [7.7, 6.812, 3.453], [10.568, 4.743, 3.722], [0.241, 2.042, 8.093], [9.869, 2.686, 2.043], [1.812, 4.199, 5.889], [9.983, 9.623, 10.961], [3.535, 8.106, 3.738], [9.169, 7.11, 1.309], [3.391, 9.302, 0.529], [8.621, 2.4, 4.545], [2.759, 3.006, 9.733], [5.526, 10.815, 1.535], [10.829, 7.084, 10.461], [6.735, 2.041, 2.567], [1.912, 1.496, 2.024], [6.294, 2.482, 5.624], [1.83, 1.538, 4.683], [2.973, 6.655, 6.201], [5.262, 6.916, 7.827], [8.162, 5.057, 5.528], [0.685, 7.763, 6.486], [2.153, 0.386, 10.689], [5.366, 10.896, 5.481], [4.27, 4.195, 5.055], [8.642, 2.982, 6.998], [5.528, 0.685, 8.109], [9.592, 4.404, 8.872], [7.79, 0.517, 6.525], [3.532, 9.871, 8.471], [3.313, 10.749, 3.345], [1.186, 10.122, 1.544], [10.598, 0.416, 3.262], [1.052, 3.334, 0.571], [4.102, 2.393, 3.371], [5.929, 6.335, 5.414], [8.647, 0.978, 8.831], [6.966, 4.581, 8.539], [10.01, 4.788, 0.445], [10.076, 2.337, 10.64], [1.258, 9.114, 10.154], [8.293, 0.541, 1.215], [6.225, 8.972, 4.188], [0.174, 10.832, 6.557], [10.379, 8.843, 8.468], [10.945, 2.587, 5.607], [1.699, 5.503, 8.434], [6.591, 9.447, 7.263], [7.873, 9.491, 9.32], [2.692, 1.103, 7.094], [6.987, 5.354, 1.061]], "Si": [[10.568, 3.303, 0.724], [7.794, 2.027, 5.952], [2.0, 9.977, 0.14], [10.855, 8.645, 10.005], [10.414, 6.327, 0.707], [7.081, 5.745, 4.465], [0.763, 5.51, 3.177]], "Ta": [[2.514, 2.053, 0.287], [5.263, 9.132, 0.655], [6.595, 7.923, 8.668], [8.443, 5.154, 7.548], [6.208, 1.402, 0.809], [2.168, 8.173, 4.946], [9.749, 2.472, 8.815], [8.953, 1.186, 2.89], [7.258, 9.965, 5.378], [1.156, 5.759, 6.685], [6.422, 4.852, 10.463], [2.752, 3.262, 4.356], [1.438, 0.015, 3.122], [4.066, 10.932, 7.208]], "Ti": [[7.379, 7.038, 1.664], [8.269, 10.182, 11.057], [9.894, 3.857, 5.141], [0.97, 1.305, 6.499], [7.128, 11.067, 8.466], [3.238, 4.595, 9.139], [4.567, 5.779, 6.462], [4.489, 9.736, 4.266], [5.726, 3.001, 3.968], [10.56, 9.16, 6.723]]}}, "structure_relaxed_by_dft": {"cubic_cell_side_angstrom": 11.043, "positions_angstrom": {"O": [[4.177, 1.912, 0.68], [6.554, 4.313, 3.55], [4.629, 5.185, 10.323], [1.343, 6.582, 4.23], [5.245, 8.694, 9.532], [10.401, 5.141, 6.407], [3.101, 9.333, 6.393], [6.22, 0.08, 10.548], [0.441, 6.27, 1.694], [6.608, 3.074, 0.128], [2.161, 4.485, 2.85], [5.36, 7.941, 1.539], [8.186, 6.754, 7.684], [4.238, 4.184, 7.612], [7.026, 6.712, 9.988], [8.144, 10.818, 3.886], [7.374, 9.077, 0.724], [1.164, 9.435, 4.212], [9.046, 8.816, 5.663], [7.978, 6.49, 3.57], [10.731, 4.671, 3.678], [0.133, 1.629, 8.227], [9.515, 2.895, 2.164], [1.82, 4.119, 5.591], [9.896, 9.741, 10.768], [3.839, 8.198, 3.886], [9.038, 7.349, 1.457], [3.525, 9.779, 0.414], [8.593, 2.292, 4.6], [2.686, 3.284, 9.853], [5.524, 10.685, 1.865], [10.485, 7.093, 10.368], [6.698, 1.864, 2.711], [1.927, 1.85, 2.305], [6.248, 2.27, 5.739], [1.752, 1.463, 4.707], [3.082, 6.515, 6.024], [5.225, 6.598, 7.723], [8.116, 4.748, 5.6], [0.793, 7.656, 6.399], [1.65, 0.78, 10.669], [5.56, 10.481, 4.889], [4.242, 3.992, 4.928], [8.479, 2.735, 7.166], [5.358, 0.273, 7.91], [9.83, 4.19, 8.729], [7.856, 0.291, 6.421], [2.857, 10.366, 9.195], [3.289, 10.687, 3.323], [1.343, 10.258, 1.394], [10.538, 0.529, 3.044], [0.733, 3.467, 0.668], [4.175, 2.191, 3.326], [5.95, 6.144, 5.322], [8.338, 0.775, 9.034], [7.179, 4.449, 8.823], [9.558, 4.921, 0.482], [9.704, 2.386, 10.693], [1.232, 8.939, 10.245], [8.158, 0.675, 1.081], [6.701, 8.6, 3.622], [0.168, 10.707, 6.365], [10.358, 8.836, 8.363], [10.796, 2.573, 5.759], [1.797, 5.482, 8.21], [6.66, 9.097, 6.941], [7.713, 9.368, 9.143], [2.654, 1.168, 7.107], [6.76, 5.744, 1.284]], "Si": [[10.164, 3.445, 0.793], [7.777, 1.858, 5.97], [2.083, 10.186, 10.831], [10.739, 8.631, 9.928], [10.137, 6.423, 0.762], [7.143, 5.494, 4.465], [0.928, 5.549, 3.053]], "Ta": [[2.276, 2.297, 0.419], [5.337, 9.326, 0.318], [6.527, 7.707, 8.452], [8.505, 4.947, 7.598], [6.013, 1.433, 0.928], [2.379, 8.206, 4.973], [9.588, 2.26, 8.842], [8.804, 1.208, 2.819], [7.334, 9.591, 5.064], [1.226, 5.675, 6.458], [6.442, 4.979, 10.647], [2.666, 3.063, 4.042], [1.421, 11.042, 3.048], [3.598, 10.713, 7.604]], "Ti": [[7.297, 7.369, 2.035], [8.211, 10.325, 10.797], [9.878, 3.853, 5.015], [0.886, 1.28, 6.471], [7.069, 10.735, 8.099], [3.345, 4.697, 9.03], [4.552, 5.476, 6.275], [4.844, 9.771, 3.392], [5.681, 2.852, 4.099], [10.564, 9.0, 6.594]]}}, "run_times": ["melt and quench on the learned potential PET-MAD-S 1.6 (with VASP's single points, to correct its pressure), 6 runs (96 to 103 atoms): 6,580 to 8,562 s each on 4 vCPUs (AMD EPYC).", "r²SCAN+rVV10 relaxation in VASP, 6 runs (96 to 103 atoms): 388 to 3,729 s each on 16 vCPUs (AMD EPYC).", "r²SCAN response to a field in VASP, 4 runs (96 to 103 atoms): 1,210 to 3,221 s each on 16 vCPUs (AMD EPYC, Intel Xeon).", "r²SCAN+rVV10 force constants in VASP, 4 runs (96 to 103 atoms): 688 to 933 s each on 16 vCPUs (AMD EPYC).", "r²SCAN+rVV10 elastic constants in VASP, 6 runs (96 to 103 atoms): 929 to 3,180 s each on 16 vCPUs (AMD EPYC, Intel Xeon).", "HSE06 levels in VASP, 4 runs (96 to 103 atoms): 144 to 399 s each on 16 vCPUs (AMD EPYC).", "r²SCAN optical spectrum in VASP, 4 runs (96 to 103 atoms): 601 to 927 s each on 16 vCPUs (AMD EPYC, Intel Xeon).", "r²SCAN response to a field in VASP (again, by damped steps, as the Born charges had missed their sum rule) (100 atoms): 3,495 s on 16 vCPUs (AMD EPYC)."]}